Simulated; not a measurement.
{"formula": "Pd2Te3Se", "space_group": "C2/m", "property": "optical response and colour of a metal", "method": {"name": "r²SCAN+rVV10", "program": "dft", "known_error": "In our tests on 21 metals, its reflectance near 633 nm missed the measured one by 4 percentage points in the median, but by 19 to 28 in copper, TiN and AuAl₂, and in an earlier test by 38 in VN."}, "notes": ["The spectrum is that of independent particles, without local fields or spin–orbit coupling. The free electrons' damping isn't calculated, but taken as 0.1 eV. The transitions between bands are smeared by 0.1 eV, and their lifetimes, which would smooth peaks and dips, are left out.", "A reflectance is a flat surface's at normal incidence, and the colour is that of its mirror reflection in daylight. They and ε are means over polarisations. The film is free-standing and has that mean ε, and the sunlight is AM1.5G. The sphere is far smaller than the wavelength, and a value for a range is a mean over photon energy.", "Local fields would change ε most for light polarised perpendicular to its layers.", "The lowest plasmon is taken as the first energy at which ε₁ rises through zero with an ε₂ under 2, or under 5 if that zero is sharp. The strongest peak of energy loss can lie far higher. Over 8 eV ε₁ often grazes zero, so the plasmon can be many eV wide, and another zero could have counted. Its energy hasn't been tested against measurement."], "structure": {"cell": {"a": 12.805, "b": 7.876, "c": 6.971, "beta": 119.94}, "sites": [["Pd", "2a", 0, 0, 0], ["Pd", "2b", 0, 0.5, 0], ["Pd", "4f", 0.25, 0.25, 0.5], ["Te", "4i", 0.2398, 0, 0.2254], ["Te", "8j", 0.0095, 0.2483, 0.2702], ["Se", "4i", 0.273, 0, 0.7509]], "relaxed_in": "r²SCAN+rVV10", "starting_structure": "a calculated one from the Alexandria database"}, "values": {"unscreened_plasma_energy_of_free_electrons_eV": 3.48, "least_unscreened_plasma_energy_over_polarisations_eV": 2.48, "polarisation_of_plasmon_and_onset": "in the direction in which the crystal conducts best", "lowest_plasmon_eV": 17.57, "interband_onset_eV": null, "reflectance_percent": {"450 nm": 62, "550 nm": 61, "633 nm": 60, "650 nm": 60}, "permittivity_at_633_nm": {"ε1": -4.7, "ε2": 25}, "interband_ε2": {"0.5 eV": 27, "0.75 eV": 29, "1 eV": 27, "1.25 eV": 28, "1.5 eV": 28, "2 eV": 24, "3 eV": 8.4, "5 eV": 3.8}, "plasmonic_quality_−ε1/ε2_at_633_nm": 0.19, "colour_CIELAB": {"L*": 82, "a*": 0, "b*": -1, "C*": 1}, "sunlight_absorbed_by_an_opaque_piece_percent": 41, "daylight_through_a_10_nm_film_percent": 21, "width_of_hyperbolic_range_eV": 0.0, "absorption_of_a_small_sphere_in_water_um2_per_um3": {"400 to 700 nm": 17, "700 to 1350 nm": 4.6}, "mean_interband_ε2_from_800_to_2500_nm": 28}, "ground_state": {"method": "r²SCAN+rVV10", "program": "dft", "energy_above_hull_meV_per_atom": 73, "magnetic_order": "none"}, "notes_on_the_results": {"notes": ["The free electrons' plasma energy is 3.48 eV (4.2 along c, 3.5 along b and 2.5 perpendicular to the bc plane). The plasmon is given for light polarised in the direction in which the crystal conducts best. That polarisation's ε₁ first rises through zero at 0.97 eV, but with an ε₂ of 35 that is too damped to count as a plasmon. The lowest zero that is sharp, or has little loss, is the plasmon at 17.57 eV.", "Up to 8 eV, the mean ε₂ of the transitions between bands has a local peak of 6.2 at 6.2 eV. For light polarised in the direction in which the crystal conducts best, the ε₂ of the transitions between bands is already over 1 at 0.3 eV, the lowest energy that is looked at, so no onset is given. A clear window, in which it stays under 1 just above the plasmon, is looked for only where the plasmon lies under 5 eV.", "At 633 nm, by axis, ε is −14 + 27i at 18° from c, −0.03 + 20i at 12° from a and 0.18 + 26i along b. Depending on the polarisation, the reflectance runs from 54 to 69%, a contrast of 15 points.", "Between 0.5 and 5 eV, a small sphere of it in water absorbs with its most prominent peak at 3.76 eV, where its cross-section for each volume is 92 μm² per μm³ and ε is −3.3 + 3.9i for the polarisation that absorbs most. The sphere's plasmon needs ε₁ near −3.5 and a small ε₂.", "From 5.18 eV to 8 eV, the highest that is looked at, ε₁ is negative for one polarisation and positive for another, and that is the widest of several such stretches. But to count as hyperbolic it has to be larger in size than ε₂ in both, and no such range is 0.05 eV wide. Within that stretch it comes nearest at 7.32 eV, where ε is −1.3 + 5.4i along b and 1.5 + 3.1i at 27° from a."]}, "run_times": {"this_property": ["r²SCAN+rVV10 single point with independent-particle optics (12 atoms, 192 k-points, 209 bands, k·p interpolation between the k-points): 70 s on 16 vCPUs (AMD EPYC)."]}}